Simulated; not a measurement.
{"subject": "a clean grain boundary", "material": "Zr (hcp)", "boundary": "(10-11)[1-210] symmetric tilt boundary", "method": "Plane-wave PAW DFT in our DFT code, at 0 K, without vibrations or spin–orbit coupling. The cell is a periodic bicrystal of 20 atoms, with two equivalent boundaries about 12 Å apart. r²SCAN relaxed its atoms (to 0.01 eV/Å, from a shaken start in place of the program's test for saddles) and its third vector, with the other two held at r²SCAN's bulk lattice. The boundary's energy is the bicrystal's excess over the perfect crystal, on the same k-points in the plane. The work of separation is the energy to part one boundary into two faces in the same repeat, so it has no plastic work and no larger reconstruction. The faces are as the cut leaves them, and may keep part of the boundary. r²SCAN relaxed the faces on a coarser mesh, and their energy is on the bicrystal's. The values in PBEsol and RPBE are single points on r²SCAN's structures, scaled evenly to each method's own bulk volume. The bicrystal's mesh has 176 k-points, a Gaussian smearing of 0.15 eV is extrapolated to none, and the smooth cutoff's middle is 450 eV in r²SCAN, 450 eV in PBEsol and 450 eV in RPBE. The search for lower electronic states was on for these energies.", "search": "Potentials only proposed the structures. 7,946 trials, many with annealing, varied the grains' slide and the boundary's number of atoms, in repeats of up to 5 coincidence cells. Most ran on the learned potential NEP89, and the learned potential PET-MAD ranked the best. The first two searches, which were independent, did not end on the same energy. r²SCAN relaxed 3 candidates, and this is the lowest that ended soundly, or the simplest within 0.003 J/m² plus 0.7% of it. The cut is the weakest that the potential found among 11 flat and wavy ones, with the two weakest compared in r²SCAN.", "lab_check": "This sort missed its lab check, of clean boundaries in metals. The median of three of our higher-energy boundaries stood for a polycrystal. The energies were measured hot, and ours are at 0 K. Works of separation are unchecked.", "our_tests": "These are of samples from all our crystals. Of 62 boundaries searched again, about three times as long and from other seeds, 4 fell by 3 to 5% in energy and no other by over 1%. In 30, grains 1.7 times as thick changed the energy by 1.3% on average (at most 6.5%), and the excess volume by 0.03 Å (10% of its mean). Relaxing 13 again, with no symmetry and the program's own tolerances and test for saddles, left 12 within 0.5%, while one grain of the other transformed. On six, VASP's r²SCAN was within 3% of our DFT code's in the work of separation, and in the energy within 4%, or 0.003 J/m² for a twin of 0.02.", "doubts": ["In our r²SCAN single points the ω phase lies about 15 meV an atom below hcp, so an ω-like core would be favoured.", "Some of these results are doubtful; see the notes after them."], "geometry": {"relation": "The upper grain is the lower one turned by 180° about the boundary's normal.", "disorientation_deg": 57, "lower_grain's_directions": {"x": "[1-210]", "y": "[10-1-2]"}, "r²SCAN_lattice_constants_A": [3.245, 3.245, 5.154], "in_series": ["symmetric tilt about [1-210], at 123° (the tilt angle, which is 0° on (0001))", "twins by 180° about the boundary's normal"]}, "boundary_energy_J_m2": {"r²SCAN": 0.104, "PBEsol": 0.091, "RPBE": 0.106}, "work_of_separation_J_m2": {"r²SCAN": 3.3, "PBEsol": 3.4, "RPBE": 2.84}, "agreement": "The methods agree on the sign of the boundary's energy, and span 14% of r²SCAN's value. The methods agree on the sign of the work of separation, and span 17% of r²SCAN's value.", "r²SCAN_plain_faces": {"about": "r²SCAN relaxed the perfect crystal's slab, 14 Å thick or more and in its smallest repeat, at the flat cut on this plane that the potential found weakest. Where the grains' planes differ, it's the mean of their two slabs. The work to those faces is the work of that cleaving less the boundary's energy.", "work_of_cleaving_the_perfect_crystal_J_m2": 3.4, "work_of_separation_to_those_faces_J_m2": 3.3}, "r²SCAN_form": {"about": "A bond joins atoms within 3.9 Å. An atom is disturbed if its nearest shells, of twelve or more atoms, lie, as a root mean square, over a tenth of the shortest bond from their places in either grain. A hole's radius is the distance from its middle to the nearest nucleus. Counts are for one boundary.", "excess_volume_A3_per_A2": 0.06, "repeat_in_coincidence_cells": 1, "repeat's_area_A2": 19.0, "the_boundary's_plane_is": "a mirror", "disturbed_atoms_per_nm2": 10.5, "net_bonds_missing_per_nm2": 0.0, "bonds_cut_in_separation_per_nm2": 36.7, "shortest_distances_A": {"bicrystal": {"Zr–Zr": 3.0}, "bulk": {"Zr–Zr": 3.19}}, "roomiest_hole's_radius_A": {"bicrystal": 2.26, "bulk": 2.27}}, "r²SCAN_sites": {"about": "The 4 most disturbed of the boundary's unlike sites, and then the bulk's.", "columns": ["element", "height_over_the_boundary_A", "in_each_repeat", "bonds", "shortest_bond_A", "mean_bond_A", "voronoi_volume_A3"], "rows": [["Zr", 0.0, 1, 11, 3.0, 3.16, 22.8], ["Zr", 0.0, 1, 13, 3.09, 3.3, 24.6], ["Zr", 2.34, 2, 12, 3.08, 3.22, 23.6], ["Zr", 2.65, 2, 12, 3.0, 3.23, 23.8], ["Zr", "bulk", null, 12, 3.19, 3.22, 23.5]]}, "r²SCAN_other_forms": [{"repeat_in_coincidence_cells": 1, "boundary_energy_J_m2": 0.132, "excess_volume_A3_per_A2": 0.07}, {"repeat_in_coincidence_cells": 2, "boundary_energy_J_m2": 0.17, "excess_volume_A3_per_A2": 0.07}], "r²SCAN_structure": {"about": "The relaxed bicrystal, in Cartesian Å. One boundary lies at z = 12.40, and the other at about 0.", "cell": [[3.245, 0.0, 0.0], [-1.623, 5.87, 0.0], [0.0, 0.0, 24.795]], "atoms": ["Zr 0.00 3.83 0.00", "Zr 1.62 1.04 0.00", "Zr 1.62 5.23 2.34", "Zr 0.00 2.43 2.65", "Zr 1.62 0.70 4.80", "Zr 1.62 3.80 5.12", "Zr 0.00 2.07 7.28", "Zr 0.00 5.17 7.60", "Zr 1.62 3.44 9.74", "Zr 0.00 0.64 10.06", "Zr 1.62 2.04 12.40", "Zr 0.00 4.83 12.40", "Zr 0.00 0.64 14.74", "Zr 1.62 3.44 15.05", "Zr 0.00 5.17 17.20", "Zr 0.00 2.07 17.52", "Zr 1.62 3.80 19.67", "Zr 1.62 0.70 20.00", "Zr 0.00 2.43 22.14", "Zr 1.62 5.23 22.46"]}, "notes_on_the_results": {"doubts": ["So small an energy is sensitive to the k-points. ", "In r²SCAN and RPBE the cleaved cell is spin-polarised."]}, "run_times": ["search for the boundary's low forms, on the learned potential NEP89 (in LAMMPS) and the learned potential PET-MAD, 4 runs: 314 to 640 s each on 16 vCPUs (AMD EPYC).", "r²SCAN relaxation of the bulk, in our DFT code (2 atoms): 30 s on 16 vCPUs (AMD EPYC).", "r²SCAN relaxation of one form of the boundary, with single points of it and of the perfect crystal, in our DFT code, 2 runs (20 atoms): 186 to 270 s each on 8 vCPUs (Intel Xeon).", "r²SCAN relaxation of one form of the boundary, with single points of it and of the perfect crystal, in our DFT code (48 atoms): 211 s on 16 vCPUs (Intel Xeon 6975P-C).", "r²SCAN single points of the bicrystal and the perfect crystal, in our DFT code, 2 runs (20 atoms): 459 to 580 s each on 8 vCPUs (AMD EPYC 9755, Intel Xeon).", "search for the weakest cut, on the learned potential PET-MAD (20 atoms): 30 s on 16 vCPUs (AMD EPYC).", "r²SCAN relaxation and single point of the cleaved cell, in our DFT code, 3 runs (12 to 20 atoms): 581 to 5,417 s each on 8 vCPUs (AMD EPYC, AMD EPYC 9755, Intel Xeon).", "PBEsol relaxation of the bulk, in our DFT code (2 atoms): 18 s on 16 vCPUs (AMD EPYC).", "PBEsol single points of the bicrystal and the perfect crystal, in our DFT code (20 atoms): 271 s on 8 vCPUs (Intel Xeon).", "PBEsol single point of the cleaved cell, in our DFT code (20 atoms): 564 s on 8 vCPUs (Intel Xeon).", "RPBE relaxation of the bulk, in our DFT code (2 atoms): 19 s on 16 vCPUs (AMD EPYC).", "RPBE single points of the bicrystal and the perfect crystal, in our DFT code (20 atoms): 313 s on 8 vCPUs (Intel Xeon).", "RPBE single point of the cleaved cell, in our DFT code (20 atoms): 289 s on 8 vCPUs (AMD EPYC).", "r²SCAN single points of the bicrystal and the perfect crystal, in our DFT code (48 atoms): 887 s on 16 vCPUs (AMD EPYC 9755).", "search for the perfect crystal's weakest flat cut, on the learned potential PET-MAD (12 atoms): 19 s on 8 vCPUs (AMD EPYC)."]}